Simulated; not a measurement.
{"formula": "C9H16CuN2O7", "space_group": "P-1", "property": "Bader charges", "method": {"name": "r²SCAN+rVV10, with Bader's analysis of the density", "program": "our DFT code", "known_error": "In our tests on over 100 crystals, our DFT code's and VASP's mean charges of an element differed by 0.01 e in the median, and by about 0.3 e at most, in perchlorates, where our DFT code's match a calculation with all the electrons."}, "notes": ["Sites are numbered by element in the order of the structure's list, and are given only where an element's atoms differ by 0.05 e or more.", "A Bader charge is not an oxidation state: in a salt it's usually smaller, and in an alloy it also counts how the atoms share the space.", "Our own script averages the atoms' charges, and gives any maximum of the density on a bond between two like atoms of a non-metal or metalloid to those atoms.", "The remaining notes are on the crystal's structure and ground state.", "r²SCAN binds monovalent Cu in oxides too weakly against divalent Cu and the metal, by about 0.1 eV for each Cu atom in our test against measurement. So it makes Cu₂O unstable against CuO and Cu, though the real one is stable.", "Without a U, the gap in r²SCAN+rVV10 of a compound with moments on an open d shell can be several times too narrow.", "r²SCAN+rVV10 can choose the wrong magnetic order, or give one to a crystal that really has none."], "caution": "The crystal's structure or ground state is in some doubt; see the notes after the results.", "structure": {"cell": {"a": 7.668, "b": 8.63, "c": 10.33, "alpha": 74.62, "beta": 70.39, "gamma": 79.61}, "sites": [["N", "2i", 0.0623, 0.4355, 0.2521], ["N", "2i", 0.1832, 0.1701, 0.4092], ["H", "2i", 0.013, 0.086, 0.7535], ["H", "2i", 0.0357, 0.7693, 0.001], ["H", "2i", 0.1156, 0.3555, 0.7465], ["H", "2i", 0.1645, 0.032, 0.8348], ["H", "2i", 0.1759, 0.0521, 0.4617], ["H", "2i", 0.1766, 0.8856, 0.6746], ["H", "2i", 0.1892, 0.0991, 0.2285], ["H", "2i", 0.2765, 0.2151, 0.4378], ["H", "2i", 0.2678, 0.002, 1.0149], ["H", "2i", 0.3171, 0.6148, 0.8645], ["H", "2i", 0.3357, 0.7615, 0.609], ["H", "2i", 0.4122, 0.1067, 0.8999], ["H", "2i", 0.4061, 0.1484, 0.221], ["H", "2i", 0.4238, 0.3404, 0.9853], ["H", "2i", 0.4313, 0.3625, 0.7552], ["H", "2i", 0.4701, 0.709, 0.402], ["Cu", "2i", 0.0471, 0.6761, 0.5492], ["C", "2i", 0.0033, 0.5826, 0.1885], ["C", "2i", 0.0897, 0.6512, 0.0489], ["C", "2i", 0.2089, 0.3498, 0.1792], ["C", "2i", 0.244, 0.5647, 0.9738], ["C", "2i", 0.2558, 0.1823, 0.2559], ["C", "2i", 0.2982, 0.7693, 0.2696], ["C", "2i", 0.3043, 0.4121, 0.0398], ["C", "2i", 0.3716, 0.491, 0.4095], ["C", "2i", 0.4405, 0.6534, 0.3289], ["O", "2i", 0.0848, 0.9927, 0.7954], ["O", "2i", 0.1299, 0.7844, 0.3484], ["O", "2i", 0.2203, 0.4872, 0.511], ["O", "2i", 0.2257, 0.831, 0.594], ["O", "2i", 0.2829, 0.0838, 0.9274], ["O", "2i", 0.352, 0.8475, 0.1458], ["O", "2i", 0.4641, 0.366, 0.3745]], "relaxed_in": "r²SCAN+rVV10", "starting_structure": "a measured one from the Crystallography Open Database"}, "values": {"mean_charges_e": {"N": -1.23, "H": 0.34, "Cu": 1.19, "C": 0.52, "O": -1.26}, "charges_of_unlike_sites_e": {"N1": -1.33, "N2": -1.13, "H1": 0.62, "H2": 0.13, "H3": 0.11, "H4": 0.64, "H5": 0.45, "H6": 0.64, "H7": 0.09, "H8": 0.46, "H9": 0.63, "H10": 0.1, "H11": 0.63, "H12": 0.62, "H13": 0.05, "H14": 0.1, "H15": 0.06, "H16": 0.1, "C1": 0.51, "C2": 0.0, "C3": 0.52, "C4": -0.04, "C5": 0.34, "C6": 1.72, "C7": -0.01, "C8": 1.72, "C9": -0.05}, "mean_basin_volumes_Å3": {"N": 13.0, "H": 4.0, "Cu": 10.3, "C": 8.7, "O": 17.0}}, "ground_state": {"method": "r²SCAN+rVV10", "program": "our DFT code", "energy_above_hull_meV_per_atom": 135, "magnetic_order": "ferromagnetic", "kind_of_order_is_decided_in_this_method": false}, "notes_on_the_results": {"notes": ["The basins leave out 3% of the cell, where the density is under 0.001 electrons per bohr³.", "The remaining notes are on the crystal's structure and ground state.", "The magnetic order is undecided, since the lowest states are too close to rank with confidence."]}, "run_times": {"this_property": ["Our DFT code, r²SCAN+rVV10 single point with Bader charges (70 atoms, 75 k-points, spin-polarised): 3.2 min on 16 vCPUs (Intel Xeon)."]}}